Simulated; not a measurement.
{"formula": "LaIr3Ge2", "space_group": "P6/mmm", "property": "Seebeck coefficient against doping and temperature", "of": {"carriers": "electrons"}, "method": {"name": "Boltzmann equation at a constant relaxation time, on HSE06's bands with spin–orbit coupling, as our own script fitted them to its levels and r²SCAN's", "program": "The DFT code and BoltzTraP2 26.3.1", "known_error": "In our tests on five undoped semimetals at 300 K, it had the wrong sign in two, and missed the measured coefficients by 8 to 79 μV/K, while it gave another, Fe₂VAl, a false gap of about 1 eV. In later tests with the DFT code on ScAs and WSi₂, whose bands overlap by over 1 eV, it had the right signs, and missed their small coefficients by up to 7 μV/K. Our only test on a doped crystal whose bands overlap by over 0.1 eV in r²SCAN was Cu₃SbSe₄, which is really a semiconductor, and there it missed measured coefficients by up to 370 μV/K."}, "notes": ["Each mass is that of one parabolic band with as many electrons and the same conductivity or Seebeck coefficient. Those are of the electrons alone, and count the undoped crystal's own among them.", "The values without an axis are for grains of all orientations side by side.", "While one sign of carrier conducts, the coefficient depends on how the relaxation time changes with energy, and not on its length. The second set of values has scattering in proportion to the density of states, which in doped crystals missed measurements by more, nearly always falling short, and sometimes had the wrong sign. Among undoped semimetals it had the measured sign in CoSi, NbP, NbAs, TaAs and ScAs, but on r²SCAN's bands not in Fe₂VAl.", "Doping only moves the Fermi level in the static crystal's bands, which is crude at 10²¹ per cm³. Phonon drag and polarons are left out, and whether the crystal can be so doped or so heated isn't calculated."], "caution": "Some of these results are doubtful; see the notes after them.", "structure": {"cell": {"a": 5.685, "c": 3.794}, "sites": [["La", "1a", 0, 0, 0], ["Ir", "3g", 0.5, 0, 0.5], ["Ge", "2c", "1/3", "2/3", 0]], "relaxed_in": "r²SCAN", "starting_structure": "a calculated one from the Materials Project"}, "values": {"seebeck_coefficient_microvolt_per_K": null}, "ground_state": {"method": "r²SCAN", "program": "dft", "energy_above_hull_meV_per_atom": 9, "magnetic_order": "none"}, "notes_on_the_results": {"notes": ["The interpolation misses further points by about 19 meV, which is more than our check allows. So the figures are only a guide, and aren't counted as this crystal's values.", "The bands are r²SCAN's, corrected by a fit to HSE06's own levels at 61 k-points. Near the edges the fit misses a point that is left out of it by about 17 meV, on average.", "The bands have an overlap of 2.60 eV, against an overlap of 2.13 eV in r²SCAN with spin–orbit coupling. A narrow gap or an overlap can change much with the method, and these results with it. HSE06 was made self-consistent on a thin k-mesh, which can widen a narrow gap by about 0.05 eV. HSE06 places f bands only roughly, so these results would be unreliable if the narrow f bands of La lay near a band edge, which this calculation doesn't tell.", "Within 0.3 eV of their bottom, the conduction bands have minima at L (3 valleys) and at A (one valley, 0.21 eV higher). Valleys with a barrier of under 15 meV between them count as one.", "BoltzTraP2 interpolated the bands from 789 k-points that symmetry leaves distinct, and misses further points in and around the overlap by about 19 meV.", "If the real crystal has a gap, even HSE06 may leave it too narrow or closed, since the structure was relaxed without one, which can move the bonds that set it.", "The undoped crystal's own electrons and holes change the coefficient by 10 μV/K or more up to 10²¹ per cm³ at 300 K, up to 10²¹ at 600 K and up to 10²¹ at 900 K, and the second set's often at heavier doping and lower temperature too. Those values hang on the overlap, and on giving electrons and holes the same relaxation time.", "The undoped values hang on the overlap, and the coefficient above all on the assumption that electrons and holes have the same relaxation time.", "The highest power factor is sought among the dopings of 10¹⁷ to 10²¹ per cm³ that give the coefficient the carriers' own sign, and leave the Fermi level within 0.5 eV of the overlap. At 600 and 900 K it is still rising at one of those limits. At 300, 600 and 900 K its coefficient is under 100 μV/K in size, so the carriers' own conduction of heat would leave a poor thermoelectric."]}, "run_times": {"this_property": ["r²SCAN+SOC single point with band energies, 10 runs (6 atoms, 704 k-points): from 10 s (bands at 9 k-points) to 26 s (bands at 135 k-points) on 16 vCPUs (AMD EPYC), summing to 2.8 min.", "Gaussian-process model of a hybrid's correction to the bands, 4 runs: 1 to 3 s each on 4 vCPUs (Intel Xeon), summing to 9 s.", "HSE06+SOC single point with band energies, 3 runs (6 atoms, 45 k-points, light settings): from 3.9 min (bands at 16 k-points) to 5.7 min (bands at 20 k-points) on 16 vCPUs (AMD EPYC), summing to 14 min.", "BoltzTraP2, band interpolation and Boltzmann transport (6 atoms, 16 bands, 789 irreducible k-points): 57 s on 4 vCPUs (Intel Xeon).", "BoltzTraP2, band interpolation and search for valleys (6 atoms, 16 bands, 789 irreducible k-points): 38 s on 4 vCPUs (Intel Xeon).", "Together these used 4.5 vCPU-hours."]}}